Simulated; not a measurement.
{"material": "amorphous SiO₂/largely crystalline HfO₂ with an oxide layer of 75% Gd and 25% B", "family": "dipole layers between amorphous silica and largely crystalline hafnia", "design": {"dopant": "B", "codopant": "Gd", "share": 75}, "added_cations_1e14_per_cm2": {"B": 1.81, "Gd": 5.44}, "method": "Learned potentials made this structure. NEP89 quenched the two films, and PET-MAD relaxed them, and then, with every mass set to 25 u, melted the middle of the stack at 5000 K, held it at 3200 K for 4.5 ps, cooled it to 1400 K in 9 ps and then to 100 K, and relaxed it. r²SCAN in VASP at 420 eV (PAW, Γ point, dipole correction) then relaxed it for up to 12 steps, towards 0.12 eV/Å. Atoms tagged 0 stayed where the potentials put them, and those tagged 2 moved as one body. A threshold shift is the vacuum step of a blank, which is the same stack with a layer of HfO₂, less this stack's. The learned potential is poor for open 4f shells, so it melted Y in place of Gd, and only the DFT relaxation tells the two apart. There Gd is trivalent, with its 4f electrons held in the core, so their levels are left out of the gap. Our DFT code has no PAW file of Eu, Gd or Yb with 4f in the core, so VASP calculated these cells. The undoped ones are our DFT code's.", "check_against_measurements": "This method missed its check: for six elements, differences between mean shifts were 0.32 V off, where 0.25 was allowed and predicting no change gives 0.44. That supports a large change's direction, and not its size. The other quantities are unchecked. No measured shift was compared for B. Measured with Gd alone, in other stacks: about −0.35 V from a cap of unknown dose, though +0.11 V without the gate's silicon overlayer (Caraveo-Frescas et al., Applied Physics Letters, 2012).", "limits": "There is no silicon channel, gate metal or fixed charge, and the layer was put at the interface by hand. The potentials have no explicit long-range electrostatics. PET-MAD's energies favour large dipoles more than r²SCAN's do, so it probably exaggerates differences between layers. The slab's free faces can set its gap. The melt's height is fixed by an assumed volume for each oxide, which the added thickness mostly repeats.", "note": "This is one small glass. Its step scatters from glass to glass by 0.6 to 1.2 V, depending on the layer, so only the mean of many is a prediction. A state's shares are of its weight inside VASP's PAW spheres, and another division would give other shares.", "zero_of_the_shifts": "The blank only adds HfO₂ to HfO₂, which should shift nothing, yet its vacuum step lies 0.26 ± 0.05 V from that of the stack with no layer, for an unknown cause. So the zero of these shifts is unsure by about that much, and those from the blank were mostly more negative than the measured ones.", "threshold_shift_of_all_cells_V": {"mean": -0.361, "standard_error": 0.087, "cells": 128, "mean_from_the_stack_with_no_layer": -0.096}, "r2SCAN": {"vacuum_step_hafnia_less_silica_eV": -1.112, "slab_gap_eV": 4.329, "highest_filled_state_shares": {"O": 0.92, "Si": 0.0, "Hf": 0.07, "Gd": 0.01, "B": 0.0}, "lowest_empty_state_shares": {"O": 0.14, "Si": 0.0, "Hf": 0.83, "Gd": 0.03, "B": 0.0}, "threshold_shift_V": -0.713, "largest_force_left_eV_per_angstrom": 0.926, "dopants": {"B": {"effective_coordination_number": 2.97, "oxygen_bond_angstrom": 1.373, "share_of_its_oxygens_on_Si": 0.5, "share_of_its_oxygens_on_Hf": 0.5}, "Gd": {"effective_coordination_number": 5.23, "oxygen_bond_angstrom": 2.282, "share_of_its_oxygens_on_Si": 0.3, "share_of_its_oxygens_on_Hf": 0.74}}, "Si_O_Si_bridges": 43, "oxygens_on_one_Si": 10, "O_O_bonds": 0}, "structure_from_the_learned_potentials": {"cell_angstrom": [10.5, 10.5, 29.0], "elements": "O Si O O O O O O Si Si O O O Si O O O Si O O Si O O O Si Si O Si Si Si Si O O O O O O Si Si O Si O Si O O O O O Si Si O O O Si O O O Si O O Si O Si O O Si Si O O O O O Hf O O O Hf O O O O O O O O O Hf O Hf O O O O O O O Hf O O O O O Hf O Hf O O O Hf O Hf Hf Hf O O O Hf O Hf Hf O O O Hf Hf O Hf O Hf O O Hf O O O Hf O Hf Hf Hf O Hf O O O O Gd Gd O O O O O B Gd O O O Gd O O Gd B Gd", "tags": "11000011000111110101000110110001100010001001010111000100100101010110100021211122221122221212212211122111121222221212111121122122212211111212211111111111111111111111", "positions_angstrom": [[0.846, 3.867, 12.454], [0.755, 1.153, 9.276], [7.84, 9.416, 5.707], [8.157, 5.403, 7.497], [1.144, 0.239, 5.954], [3.814, 4.537, 5.695], [7.533, 8.947, 10.075], [6.907, 0.935, 9.678], [5.002, 1.686, 6.23], [2.759, 5.348, 6.657], [5.724, 2.92, 5.484], [4.939, 1.054, 12.453], [5.164, 9.709, 10.528], [4.768, 9.994, 12.071], [8.72, 4.608, 12.432], [3.756, 10.23, 15.017], [7.448, 3.324, 9.005], [9.219, 5.651, 11.37], [1.737, 1.59, 8.076], [3.147, 9.648, 12.054], [8.158, 5.497, 5.869], [0.932, 2.723, 5.756], [3.029, 6.828, 6.076], [9.26, 5.065, 9.846], [8.633, 8.603, 11.229], [9.995, 9.21, 8.76], [9.998, 8.646, 10.278], [1.617, 2.992, 11.343], [6.322, 9.556, 6.273], [4.019, 7.942, 6.691], [8.679, 4.283, 8.547], [4.962, 5.412, 10.126], [8.399, 7.024, 11.522], [1.177, 5.092, 6.556], [6.14, 9.698, 7.891], [0.122, 8.522, 5.711], [2.239, 1.727, 12.159], [4.744, 5.787, 8.553], [5.435, 4.437, 5.938], [9.903, 0.354, 8.809], [4.407, 4.023, 10.837], [5.652, 0.36, 5.613], [0.051, 3.935, 6.334], [4.768, 3.773, 12.394], [9.838, 3.474, 7.729], [5.094, 2.802, 10.073], [8.956, 8.503, 7.747], [1.582, 0.122, 10.228], [1.9, 0.185, 11.8], [6.246, 2.273, 9.095], [4.578, 7.365, 8.128], [5.369, 8.294, 5.86], [9.338, 4.465, 5.38], [4.494, 8.807, 14.7], [8.583, 6.984, 5.469], [2.973, 9.179, 6.601], [0.55, 2.46, 10.237], [1.333, 9.26, 6.558], [5.412, 1.902, 7.775], [4.59, 2.548, 14.704], [9.041, 8.372, 6.125], [5.327, 9.055, 13.261], [1.845, 1.586, 6.456], [8.675, 9.496, 12.539], [5.596, 4.886, 7.5], [5.352, 2.438, 13.17], [6.414, 9.911, 9.492], [3.397, 1.702, 6.047], [0.839, 10.038, 12.788], [3.217, 5.222, 8.24], [0.969, 8.95, 8.114], [6.674, 5.241, 5.24], [6.44, 7.701, 23.334], [10.112, 7.414, 17.713], [10.396, 5.962, 23.708], [4.282, 4.468, 17.937], [2.98, 1.32, 15.882], [9.114, 2.421, 20.172], [2.338, 9.458, 23.755], [5.143, 9.45, 23.704], [2.657, 4.203, 21.931], [10.438, 4.214, 21.744], [1.087, 0.99, 15.64], [6.3, 9.55, 19.015], [2.339, 5.952, 23.749], [7.913, 0.704, 21.943], [6.439, 0.701, 23.331], [7.585, 9.454, 23.76], [9.718, 4.264, 19.533], [10.444, 0.705, 21.747], [3.37, 7.673, 14.435], [10.389, 2.465, 23.698], [2.663, 0.703, 21.94], [2.332, 3.368, 15.95], [5.194, 7.695, 21.746], [7.916, 7.708, 21.95], [9.565, 7.014, 15.909], [0.861, 9.783, 19.523], [3.381, 0.907, 17.828], [5.186, 4.2, 21.738], [2.333, 2.457, 23.75], [8.507, 0.534, 17.843], [7.018, 9.366, 16.985], [8.546, 8.997, 15.756], [2.581, 5.503, 18.655], [10.446, 7.719, 21.755], [7.913, 5.897, 15.52], [7.91, 4.209, 21.938], [3.777, 5.952, 22.221], [7.58, 2.454, 23.749], [9.028, 5.958, 22.234], [1.189, 4.206, 23.327], [2.397, 5.286, 15.348], [5.192, 0.697, 21.743], [0.275, 5.226, 15.588], [5.142, 5.946, 23.7], [2.306, 0.759, 19.587], [1.674, 6.908, 19.642], [0.047, 7.874, 19.566], [5.188, 0.682, 19.027], [5.138, 2.453, 23.696], [6.542, 5.497, 19.076], [2.04, 5.713, 13.326], [1.195, 7.708, 23.338], [1.19, 0.707, 23.332], [3.947, 5.684, 20.153], [3.779, 9.454, 22.226], [7.585, 5.951, 23.758], [9.023, 2.458, 22.224], [6.336, 2.413, 19.002], [10.395, 9.466, 23.718], [3.773, 2.454, 22.22], [3.758, 2.283, 20.071], [7.275, 7.55, 17.722], [3.748, 9.935, 19.999], [7.49, 2.208, 17.192], [2.645, 6.391, 16.905], [6.435, 4.202, 23.326], [9.674, 0.585, 19.447], [9.032, 9.458, 22.238], [2.664, 7.706, 21.942], [5.253, 4.124, 19.591], [0.695, 1.649, 18.608], [8.907, 9.243, 20.114], [2.787, 3.913, 10.712], [0.937, 4.314, 18.611], [8.185, 4.0, 14.352], [9.759, 10.125, 14.347], [8.822, 3.67, 17.863], [6.008, 0.728, 17.024], [4.542, 4.92, 15.225], [0.18, 8.051, 14.569], [9.147, 6.139, 20.097], [5.11, 3.708, 15.37], [6.089, 5.939, 16.813], [6.312, 3.615, 16.062], [8.865, 2.268, 15.612], [5.546, 8.389, 15.88], [6.923, 7.582, 19.842], [6.883, 2.578, 13.45], [0.307, 6.118, 11.829], [0.26, 2.932, 16.682], [1.058, 5.21, 12.542], [1.705, 7.949, 13.111]]}, "structure_after_r2SCAN": {"cell_angstrom": [10.5, 10.5, 29.0], "elements": "O Si O O O O O O Si Si O O O Si O O O Si O O Si O O O Si Si O Si Si Si Si O O O O O O Si Si O Si O Si O O O O O Si Si O O O Si O O O Si O O Si O Si O O Si Si O O O O O Hf O O O Hf O O O O O O O O O Hf O Hf O O O O O O O Hf O O O O O Hf O Hf O O O Hf O Hf Hf Hf O O O Hf O Hf Hf O O O Hf Hf O Hf O Hf O O Hf O O O Hf O Hf Hf Hf O Hf O O O O Gd Gd O O O O O B Gd O O O Gd O O Gd B Gd", "tags": "11000011000111110101000110110001100010001001010111000100100101010110100021211122221122221212212211122111121222221212111121122122212211111212211111111111111111111111", "positions_angstrom": [[0.758, 3.798, 12.434], [0.752, 1.149, 9.274], [7.84, 9.416, 5.707], [8.157, 5.403, 7.497], [1.144, 0.239, 5.954], [3.814, 4.537, 5.695], [7.505, 8.932, 10.035], [6.885, 0.936, 9.693], [5.002, 1.686, 6.23], [2.759, 5.348, 6.657], [5.724, 2.92, 5.484], [4.912, 1.02, 12.377], [5.108, 9.685, 10.46], [4.725, 9.963, 12.007], [8.63, 4.566, 12.374], [3.678, 10.163, 14.87], [7.448, 3.324, 9.005], [9.166, 5.631, 11.354], [1.737, 1.59, 8.076], [3.106, 9.624, 12.019], [8.158, 5.497, 5.869], [0.932, 2.723, 5.756], [3.029, 6.828, 6.076], [9.265, 5.07, 9.827], [8.588, 8.589, 11.199], [9.995, 9.21, 8.76], [9.972, 8.64, 10.274], [1.587, 2.966, 11.334], [6.322, 9.556, 6.273], [4.019, 7.942, 6.691], [8.679, 4.283, 8.547], [4.933, 5.421, 10.134], [8.362, 7.012, 11.495], [1.177, 5.092, 6.556], [6.14, 9.698, 7.891], [0.122, 8.522, 5.711], [2.204, 1.7, 12.15], [4.744, 5.787, 8.553], [5.435, 4.437, 5.938], [9.903, 0.354, 8.809], [4.369, 4.023, 10.835], [5.652, 0.36, 5.613], [0.051, 3.935, 6.334], [4.684, 3.738, 12.396], [9.838, 3.474, 7.729], [5.068, 2.821, 10.051], [8.956, 8.503, 7.747], [1.558, 0.106, 10.224], [1.848, 0.153, 11.807], [6.237, 2.279, 9.102], [4.578, 7.365, 8.128], [5.369, 8.294, 5.86], [9.338, 4.465, 5.38], [4.443, 8.761, 14.571], [8.583, 6.984, 5.469], [2.973, 9.179, 6.601], [0.528, 2.454, 10.216], [1.333, 9.26, 6.558], [5.412, 1.902, 7.775], [4.434, 2.404, 14.658], [9.041, 8.372, 6.125], [5.322, 9.018, 13.172], [1.845, 1.586, 6.456], [8.571, 9.509, 12.488], [5.596, 4.886, 7.5], [5.26, 2.386, 13.157], [6.39, 9.915, 9.482], [3.397, 1.702, 6.047], [0.776, 10.006, 12.782], [3.217, 5.222, 8.24], [0.969, 8.95, 8.114], [6.674, 5.241, 5.24], [5.962, 7.408, 23.194], [9.969, 7.14, 17.612], [9.918, 5.669, 23.567], [3.457, 3.748, 18.057], [2.786, 1.094, 15.841], [8.861, 2.184, 20.042], [1.86, 9.165, 23.614], [4.664, 9.156, 23.564], [2.178, 3.91, 21.79], [9.959, 3.921, 21.604], [0.928, 0.628, 15.587], [5.951, 9.322, 18.922], [1.86, 5.659, 23.608], [7.434, 0.411, 21.803], [5.96, 0.408, 23.19], [7.106, 9.161, 23.62], [9.494, 4.083, 19.459], [9.965, 0.412, 21.607], [3.366, 7.607, 14.307], [9.91, 2.172, 23.558], [2.184, 0.41, 21.799], [1.996, 3.032, 15.75], [4.715, 7.402, 21.605], [7.437, 7.415, 21.809], [9.336, 6.955, 15.812], [0.532, 9.361, 19.551], [3.111, 0.557, 17.746], [4.708, 3.907, 21.598], [1.854, 2.164, 23.609], [8.173, 0.343, 17.826], [6.856, 9.28, 17.005], [8.395, 8.865, 15.752], [2.092, 5.131, 18.595], [9.967, 7.426, 21.614], [7.728, 5.839, 15.328], [7.431, 3.916, 21.797], [3.298, 5.659, 22.081], [7.101, 2.161, 23.609], [8.549, 5.665, 22.093], [0.71, 3.913, 23.187], [2.005, 4.958, 15.325], [4.713, 0.404, 21.602], [-0.066, 4.977, 15.398], [4.663, 5.652, 23.559], [1.985, 0.346, 19.471], [0.611, 5.821, 19.86], [-0.397, 7.532, 19.519], [4.853, 0.456, 18.983], [4.659, 2.16, 23.556], [5.832, 5.345, 18.642], [1.933, 5.609, 13.376], [0.716, 7.415, 23.197], [0.711, 0.414, 23.192], [3.476, 5.476, 20.007], [3.3, 9.16, 22.086], [7.106, 5.658, 23.618], [8.544, 2.165, 22.084], [5.932, 2.233, 18.943], [9.916, 9.173, 23.578], [3.295, 2.161, 22.079], [3.351, 1.888, 19.998], [7.125, 7.41, 17.618], [3.4, 9.556, 19.9], [7.169, 2.076, 17.159], [2.255, 6.07, 16.893], [5.956, 3.909, 23.186], [9.355, 0.287, 19.425], [8.553, 9.165, 22.098], [2.185, 7.413, 21.802], [4.765, 3.883, 19.435], [0.382, 1.154, 18.484], [8.522, 8.941, 19.984], [2.745, 3.91, 10.706], [0.611, 3.773, 18.39], [8.226, 3.917, 14.348], [9.612, 10.084, 14.362], [8.511, 3.456, 17.828], [5.733, 0.566, 16.986], [4.183, 4.716, 15.3], [0.029, 7.929, 14.524], [8.513, 5.85, 19.962], [4.871, 3.56, 15.372], [5.855, 6.007, 16.456], [6.065, 3.519, 16.077], [8.571, 1.924, 15.582], [5.461, 8.321, 15.774], [6.47, 7.263, 19.678], [6.781, 2.585, 13.454], [0.245, 6.067, 11.839], [-0.022, 2.486, 16.653], [0.965, 5.14, 12.557], [1.623, 7.879, 13.094]]}, "run_times": ["melt and quench of 2 cells with the learned potential PET-MAD, 64 runs (164 atoms): 2,567 to 9,556 s each on 4 vCPUs (AMD EPYC, Intel Xeon).", "r²SCAN relaxation in VASP, 128 runs (164 atoms): 756 to 5,720 s each on 16 vCPUs (AMD EPYC, Intel Xeon).", "HSE06 single point in VASP, 4 runs (164 atoms): 1,456 to 2,248 s each on 16 vCPUs (AMD EPYC, Intel Xeon)."]}